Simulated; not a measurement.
{"material": "amorphous SiO₂/largely crystalline HfO₂ with an oxide layer of 75% Tm and 25% In", "family": "dipole layers between amorphous silica and largely crystalline hafnia", "design": {"dopant": "Tm", "codopant": "In", "share": 25}, "added_cations_1e14_per_cm2": {"In": 1.81, "Tm": 5.44}, "method": "Learned potentials made this structure. NEP89 quenched the two films, and PET-MAD relaxed them, and then, with every mass set to 25 u, melted the middle of the stack at 5000 K, held it at 3200 K for 4.5 ps, cooled it to 1400 K in 9 ps and then to 100 K, and relaxed it. r²SCAN in our DFT code at 500 eV (PAW, Γ point, dipole correction) then relaxed it for up to 12 steps, towards 0.12 eV/Å. Atoms tagged 0 stayed where the potentials put them, and those tagged 2 moved as one body. The undoped stacks' and crystalline oxides' values were calculated beforehand in our DFT code, with the same PAW files. A threshold shift is the vacuum step of a blank, which is the same stack with a layer of HfO₂, less this stack's. The learned potential is poor for open 4f shells, so it melted Lu in place of Tm, and only the DFT relaxation tells the two apart. There Tm is trivalent, with its 4f electrons held in the core, so their levels are left out of the gap.", "check_against_measurements": "This method missed its check: for six elements, differences between mean shifts were 0.32 V off, where 0.25 was allowed and predicting no change gives 0.44. That supports a large change's direction, and not its size. The other quantities are unchecked. No measured shift was compared for In. No measured shift was compared for Tm.", "limits": "There is no silicon channel, gate metal or fixed charge, and the layer was put at the interface by hand. The potentials have no explicit long-range electrostatics. PET-MAD's energies favour large dipoles more than r²SCAN's do, so it probably exaggerates differences between layers. The slab's free faces can set its gap. The melt's height is fixed by an assumed volume for each oxide, which the added thickness mostly repeats.", "note": "This is one small glass. Its step scatters from glass to glass by 0.6 to 1.2 V, depending on the layer, so only the mean of many is a prediction. A state's shares are as our DFT code divides it among the atoms, and another division would give other shares.", "caution": "Some of these results are doubtful; see the notes after them.", "zero_of_the_shifts": "The blank only adds HfO₂ to HfO₂, which should shift nothing, yet its vacuum step lies 0.26 ± 0.05 V from that of the stack with no layer, for an unknown cause. So the zero of these shifts is unsure by about that much, and those from the blank were mostly more negative than the measured ones. This layer's mean shift is negative from the blank and positive from the stack with no layer, so the calculation doesn't show which way it moves a threshold.", "threshold_shift_of_all_cells_V": {"mean": -0.171, "standard_error": 0.075, "cells": 128, "mean_from_the_stack_with_no_layer": 0.094}, "r2SCAN": {"vacuum_step_hafnia_less_silica_eV": -1.653, "slab_gap_eV": 4.236, "highest_filled_state_shares": {"Si": 0.01, "O": 0.94, "Hf": 0.01, "Tm": 0.02, "In": 0.02}, "lowest_empty_state_shares": {"Si": 0.05, "O": 0.6, "Hf": 0.11, "Tm": 0.08, "In": 0.16}, "threshold_shift_V": -0.749, "largest_force_left_eV_per_angstrom": 0.119, "dopants": {"In": {"effective_coordination_number": 4.75, "oxygen_bond_angstrom": 2.12, "share_of_its_oxygens_on_Si": 0.5, "share_of_its_oxygens_on_Hf": 0.3}, "Tm": {"effective_coordination_number": 5.27, "oxygen_bond_angstrom": 2.202, "share_of_its_oxygens_on_Si": 0.48, "share_of_its_oxygens_on_Hf": 0.48}}, "Si_O_Si_bridges": 38, "oxygens_on_one_Si": 19, "O_O_bonds": 0}, "structure_from_the_learned_potentials": {"cell_angstrom": [10.5, 10.5, 29.0], "elements": "Si O O O O O Si Si Si O O Si O O O O Si O Si O O Si Si O O O Si O O Si O O Si Si O Si O Si O O Si Si Si O O O O O Si O O O O O O O O O Si O O O Si O Si O Si O O O Si O Hf Hf Hf O O O O O O O O O O O O Hf Hf Hf O O Hf Hf Hf O Hf Hf O Hf Hf O O O O O Hf O O O Hf Hf O Hf O O O Hf O Hf O O O O O O O O Hf O O O O O O Hf Hf Hf O Hf O O O O O Tm O Tm O Tm In O O O O In O O Tm Tm O O Tm O", "tags": "11100010111010010101100000010100011110001100100101010010101101101001010122221122211221111112112221212121112211112111221221111222221221212221112211111111111111111111", "positions_angstrom": [[8.2, 5.501, 11.31], [8.951, 5.325, 9.865], [4.39, 0.958, 10.286], [1.648, 9.165, 5.601], [3.771, 7.743, 5.224], [7.476, 1.032, 5.864], [1.599, 5.036, 10.683], [8.667, 5.42, 8.278], [5.737, 4.535, 15.19], [7.152, 7.934, 13.447], [4.272, 0.601, 13.054], [5.131, 8.196, 6.01], [0.085, 0.399, 10.159], [7.151, 5.95, 8.158], [3.136, 3.356, 7.167], [6.993, 6.551, 11.142], [9.757, 3.975, 6.255], [7.197, 5.289, 15.094], [4.71, 3.02, 7.139], [9.77, 1.535, 12.432], [2.039, 4.345, 9.308], [0.182, 9.459, 6.217], [2.316, 7.725, 5.92], [6.136, 0.165, 7.887], [9.752, 8.157, 5.88], [8.655, 4.036, 7.444], [6.038, 0.501, 6.327], [2.155, 0.926, 11.776], [9.465, 2.635, 5.45], [3.489, 4.28, 12.998], [4.958, 1.707, 6.201], [1.26, 6.576, 5.501], [10.224, 6.617, 6.065], [6.362, 7.746, 12.086], [2.218, 4.239, 13.94], [3.677, 1.392, 11.709], [7.991, 3.991, 11.87], [5.891, 5.716, 7.169], [1.317, 1.88, 8.468], [0.708, 3.971, 6.972], [5.624, 1.219, 9.203], [3.477, 7.139, 11.509], [0.189, 0.71, 8.627], [9.818, 6.382, 7.637], [6.204, 9.161, 11.275], [0.458, 9.828, 7.793], [9.933, 0.17, 5.502], [6.912, 1.032, 10.166], [9.016, 1.282, 6.218], [9.211, 6.091, 12.464], [6.062, 6.858, 5.995], [0.3, 9.621, 12.557], [9.345, 1.273, 7.838], [4.539, 5.926, 8.06], [3.634, 7.489, 9.939], [2.402, 7.455, 7.53], [0.753, 4.022, 11.565], [9.585, 5.311, 5.327], [10.009, 0.172, 11.64], [3.852, 2.997, 12.067], [4.741, 8.423, 7.581], [4.844, 7.22, 12.32], [8.243, 10.144, 16.309], [5.104, 2.772, 8.683], [7.151, 10.485, 11.408], [5.697, 9.625, 5.504], [1.774, 3.389, 8.037], [3.073, 5.426, 11.679], [5.662, 4.224, 6.569], [2.431, 8.036, 12.321], [3.788, 7.325, 8.337], [9.268, 0.918, 16.312], [4.375, 4.451, 23.337], [7.875, 9.704, 23.355], [6.125, 1.787, 22.24], [7.875, 0.672, 21.962], [2.517, 7.318, 20.05], [6.328, 2.97, 15.24], [6.127, 8.409, 23.724], [4.376, 3.198, 21.752], [7.879, 8.453, 21.769], [9.623, 7.32, 20.115], [4.816, 4.688, 13.835], [6.123, 5.598, 23.769], [6.122, 0.352, 23.776], [0.276, 7.154, 14.279], [6.023, 4.499, 19.622], [2.459, 6.236, 18.195], [4.397, 8.617, 19.617], [7.898, 8.61, 19.644], [6.151, 1.958, 20.064], [4.375, 0.671, 21.955], [9.57, 6.008, 18.364], [0.912, 3.503, 19.586], [4.375, 9.705, 23.352], [0.875, 0.672, 21.955], [0.875, 4.452, 23.342], [7.854, 3.429, 19.618], [4.377, 8.451, 21.768], [6.088, 0.726, 18.319], [7.874, 4.451, 23.34], [9.885, 3.789, 14.577], [2.625, 0.355, 23.773], [5.088, 4.968, 16.588], [9.635, 2.084, 20.042], [0.946, 2.093, 18.143], [2.627, 7.041, 22.249], [9.622, 3.159, 23.715], [2.132, 9.766, 15.234], [2.622, 9.851, 19.917], [4.427, 3.296, 19.666], [0.839, 8.747, 19.695], [9.628, 8.411, 23.725], [9.752, 0.861, 18.379], [9.601, 4.566, 19.865], [0.715, 7.48, 18.111], [7.876, 5.926, 21.957], [9.624, 1.79, 22.244], [8.01, 10.0, 17.978], [9.627, 7.042, 22.25], [2.627, 5.6, 23.77], [9.635, 9.879, 19.839], [8.983, 8.836, 15.723], [0.836, 4.882, 18.094], [4.285, 7.207, 18.18], [2.626, 3.16, 23.707], [0.87, 3.199, 21.758], [9.626, 0.354, 23.776], [2.625, 1.788, 22.238], [7.875, 3.199, 21.755], [2.637, 2.045, 20.095], [9.625, 5.6, 23.77], [0.877, 5.924, 21.956], [6.685, 0.065, 16.001], [0.876, 8.45, 21.768], [9.732, 3.434, 12.647], [0.875, 9.706, 23.351], [6.126, 7.042, 22.248], [6.124, 3.157, 23.709], [2.655, 0.731, 18.473], [6.13, 7.347, 20.106], [7.917, 7.3, 18.123], [4.376, 5.924, 21.951], [2.625, 8.412, 23.722], [7.059, 0.782, 12.79], [0.286, 7.561, 12.192], [8.641, 9.852, 11.308], [8.355, 3.637, 16.109], [2.911, 4.557, 19.36], [6.129, 6.051, 18.157], [2.319, 10.006, 13.281], [7.965, 4.682, 17.957], [9.619, 5.769, 16.299], [2.178, 6.543, 16.235], [6.175, 9.818, 19.734], [0.914, 5.266, 15.19], [0.94, 10.075, 17.978], [1.056, 6.503, 10.56], [8.55, 6.926, 14.632], [5.869, 1.092, 14.335], [7.825, 2.106, 18.071], [4.333, 10.059, 18.059], [0.845, 8.414, 16.017], [4.397, 2.032, 18.085]]}, "structure_after_r2SCAN": {"cell_angstrom": [10.5, 10.5, 29.0], "elements": "Si O O O O O Si Si Si O O Si O O O O Si O Si O O Si Si O O O Si O O Si O O Si Si O Si O Si O O Si Si Si O O O O O Si O O O O O O O O O Si O O O Si O Si O Si O O O Si O Hf Hf Hf O O O O O O O O O O O O Hf Hf Hf O O Hf Hf Hf O Hf Hf O Hf Hf O O O O O Hf O O O Hf Hf O Hf O O O Hf O Hf O O O O O O O O Hf O O O O O O Hf Hf Hf O Hf O O O O O Tm O Tm O Tm In O O O O In O O Tm Tm O O Tm O", "tags": "11100010111010010101100000010100011110001100100101010010101101101001010122221122211221111112112221212121112211112111221221111222221221212221112211111111111111111111", "positions_angstrom": [[7.956, 5.503, 11.214], [8.884, 5.326, 9.87], [4.274, 0.883, 10.112], [1.648, 9.165, 5.601], [3.771, 7.743, 5.224], [7.476, 1.032, 5.864], [1.526, 5.038, 10.639], [8.667, 5.42, 8.278], [5.519, 4.403, 15.16], [7.016, 7.811, 13.401], [4.214, 0.552, 12.816], [5.131, 8.196, 6.01], [0.06, 0.254, 10.118], [7.151, 5.95, 8.158], [3.136, 3.356, 7.167], [6.778, 6.57, 11.022], [9.757, 3.975, 6.255], [6.896, 5.299, 15.343], [4.71, 3.02, 7.139], [9.525, 1.546, 12.136], [2.045, 4.342, 9.298], [0.182, 9.459, 6.217], [2.316, 7.725, 5.92], [6.136, 0.165, 7.887], [9.752, 8.157, 5.88], [8.655, 4.036, 7.444], [6.038, 0.501, 6.327], [2.059, 1.008, 11.652], [9.465, 2.635, 5.45], [3.45, 4.188, 12.858], [4.958, 1.707, 6.201], [1.26, 6.576, 5.501], [10.224, 6.617, 6.065], [6.189, 7.711, 12.057], [2.202, 3.93, 13.795], [3.598, 1.389, 11.521], [7.667, 3.998, 11.725], [5.891, 5.716, 7.169], [1.317, 1.88, 8.468], [0.708, 3.971, 6.972], [5.588, 1.2, 9.169], [3.332, 7.146, 11.483], [0.189, 0.71, 8.627], [9.818, 6.382, 7.637], [6.078, 9.132, 11.258], [0.458, 9.828, 7.793], [9.933, 0.17, 5.502], [6.821, 1.009, 10.207], [9.016, 1.282, 6.218], [8.996, 6.036, 12.367], [6.062, 6.858, 5.995], [0.179, 9.675, 12.595], [9.345, 1.273, 7.838], [4.539, 5.926, 8.06], [3.6, 7.476, 9.929], [2.402, 7.455, 7.53], [0.64, 4.03, 11.478], [9.585, 5.311, 5.327], [9.892, 0.12, 11.564], [3.879, 2.988, 11.853], [4.741, 8.423, 7.581], [4.668, 7.234, 12.344], [8.336, 9.985, 15.95], [5.104, 2.772, 8.683], [7.078, 10.405, 11.391], [5.697, 9.625, 5.504], [1.774, 3.389, 8.037], [2.953, 5.419, 11.663], [5.662, 4.224, 6.569], [2.246, 8.074, 12.193], [3.788, 7.325, 8.337], [9.377, 0.733, 15.936], [4.528, 4.123, 22.908], [8.028, 9.376, 22.927], [6.278, 1.459, 21.812], [8.028, 0.344, 21.534], [2.693, 6.982, 19.599], [6.234, 2.9, 15.058], [6.279, 8.081, 23.296], [4.529, 2.87, 21.324], [8.031, 8.125, 21.341], [9.778, 7.008, 19.707], [4.73, 4.654, 13.745], [6.276, 5.271, 23.341], [6.274, 0.025, 23.348], [0.223, 6.99, 14.016], [6.147, 4.204, 19.214], [2.714, 5.899, 17.685], [4.544, 8.328, 19.198], [8.056, 8.329, 19.227], [6.282, 1.663, 19.657], [4.528, 0.343, 21.526], [9.764, 5.716, 18.013], [1.109, 3.217, 19.154], [4.527, 9.378, 22.923], [1.027, 0.344, 21.527], [1.028, 4.125, 22.914], [7.995, 3.142, 19.246], [4.53, 8.123, 21.34], [6.22, 0.435, 17.941], [8.026, 4.123, 22.912], [9.705, 3.617, 14.246], [2.778, 0.027, 23.344], [4.702, 4.622, 16.54], [9.747, 1.763, 19.631], [1.1, 1.79, 17.738], [2.779, 6.713, 21.821], [9.774, 2.831, 23.287], [2.301, 9.699, 15.082], [2.768, 9.541, 19.473], [4.564, 3.011, 19.219], [1.012, 8.418, 19.279], [9.781, 8.084, 23.297], [9.92, 0.566, 18.001], [9.818, 4.25, 19.473], [0.897, 7.161, 17.7], [8.028, 5.599, 21.528], [9.777, 1.462, 21.816], [8.16, 9.782, 17.616], [9.779, 6.714, 21.822], [2.78, 5.272, 23.342], [9.799, 9.56, 19.439], [9.055, 8.676, 15.367], [1.008, 4.578, 17.611], [4.456, 6.998, 17.723], [2.779, 2.832, 23.279], [1.023, 2.871, 21.33], [9.779, 0.027, 23.348], [2.778, 1.46, 21.81], [8.027, 2.872, 21.327], [2.806, 1.718, 19.659], [9.778, 5.272, 23.342], [1.029, 5.596, 21.528], [6.761, -0.074, 15.754], [1.028, 8.122, 21.34], [9.491, 3.434, 12.344], [1.028, 9.378, 22.923], [6.278, 6.714, 21.82], [6.277, 2.829, 23.281], [2.802, 0.421, 18.018], [6.295, 7.026, 19.663], [8.114, 7.061, 17.683], [4.529, 5.596, 21.523], [2.778, 8.084, 23.294], [7.033, 0.648, 12.807], [0.068, 7.594, 12.014], [8.56, 9.727, 11.231], [8.3, 3.376, 15.855], [3.009, 4.248, 19.004], [6.296, 5.8, 17.744], [2.242, 10.049, 13.122], [8.111, 4.45, 17.684], [9.632, 5.475, 15.96], [2.282, 6.359, 15.776], [6.327, 9.508, 19.341], [0.885, 5.072, 14.869], [1.052, 9.763, 17.579], [0.992, 6.503, 10.476], [8.457, 6.754, 14.531], [5.703, 0.979, 14.234], [7.916, 1.898, 17.651], [4.495, 9.77, 17.655], [0.993, 8.227, 15.698], [4.543, 1.736, 17.634]]}, "notes_on_the_results": {"known_limit": "Where our DFT code holds a lanthanide's 4f shell in the core, it uses pslibrary's PAW files with an added f projector. That projector was set by agreement with VASP, so a repeat in VASP isn't wholly independent. "}, "run_times": ["melt and quench of 2 cells with the learned potential PET-MAD, 64 runs (164 atoms): 2,062 to 6,628 s each on 4 vCPUs (AMD EPYC, Intel Xeon).", "r²SCAN relaxation in our DFT code, 128 runs (164 atoms): 166 to 1,168 s each on 16 vCPUs (AMD EPYC, Intel Xeon).", "HSE06 single point in our DFT code, 4 runs (164 atoms): 522 to 1,091 s each on 16 vCPUs (AMD EPYC, Intel Xeon)."]}